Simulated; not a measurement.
{"formula": "La2YAgS5", "space_group": "Cmc2_1", "property": "band gap under pressure", "method": {"name": "r²SCAN, from cells of slightly less and more volume with the shape and atoms relaxed, at 0 K", "program": "dft", "known_error": "In our tests of r²SCAN on nine mostly stiff crystals without moments, the gap's dE/d ln V was on average 1.0 eV from the measured one and its dE/dP 7 meV per GPa, though a soft crystal's error per GPa can be many times that."}, "notes": ["The remaining notes are on the crystal's structure and ground state.", "r²SCAN puts Cu's and Ag's filled d levels too high, so such a compound's gap is typically 0.6 to 1.1 eV too narrow, and can close."], "caution": "Some of these results are doubtful; see the notes after them.", "structure": {"cell": {"a": 4.048, "b": 16.773, "c": 12.232}, "sites": [["Ag", "4a", 0, 0.027, 0], ["La", "4a", 0, 0.3743, 0.1668], ["La", "4a", 0, 0.3886, 0.7862], ["Y", "4a", 0, 0.3056, 0.4659], ["S", "4a", 0, 0.0008, 0.6954], ["S", "4a", 0, 0.1433, 0.4704], ["S", "4a", 0, 0.1944, 0.1215], ["S", "4a", 0, 0.2113, 0.8109], ["S", "4a", 0, 0.4528, 0.3911]], "relaxed_in": "r²SCAN", "starting_structure": "a calculated one from the Alexandria database"}, "values": {"gap_slope_with_pressure_meV_per_GPa": -37.0, "gap_slope_with_log_volume_eV": 2.8, "least_direct_gap_slope_with_log_volume_eV": 2.67, "hydrostatic_bulk_modulus_GPa": 75.7}, "ground_state": {"method": "r²SCAN", "program": "dft", "energy_above_hull_meV_per_atom": 42, "band_gap_eV": 0.53, "magnetic_order": "none"}, "notes_on_the_results": {"notes": ["With 2% less and more volume (steps of 0.02 in ln V), and the shape and atoms relaxed, the pressure changes by +1.58 and −1.44 GPa, which is a bulk modulus of 75.7 GPa. Each 1% of volume changes a by 0.32%, b by 0.31% and c by 0.38%.", "The r²SCAN gap changes by −56 meV when squeezed and by +55 meV when stretched, so dE/d ln V is 2.80 eV and dE/dP is −37.0 meV per GPa.", "The least direct gap changes by −54 meV when squeezed and by +53 meV when stretched, so its dE/d ln V is 2.67 eV and its dE/dP is −35.3 meV per GPa.", "Its elastic constants didn't settle whether the structure is mechanically stable, and these results are for it with its symmetry kept."]}, "run_times": {"this_property": ["r²SCAN relaxation in a fixed cell, 8 runs (18 atoms, 120 k-points): from 31 s (3 steps) to 51 s (6 steps) on 16 vCPUs (AMD EPYC), summing to 5.7 min.", "r²SCAN single point with band energies, 3 runs (18 atoms, 81 k-points, bands at 54 k-points): 19 to 21 s each on 16 vCPUs (AMD EPYC), summing to 60 s.", "Together these used 1.8 vCPU-hours."]}}